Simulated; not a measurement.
{"formula": "CePtIn4", "space_group": "Cmcm", "property": "magnetic ground state among collinear orders", "method": {"name": "r²SCAN", "program": "dft", "known_error": "On compounds of Ce, Yb and the actinides in our tests, it told rightly whether a magnet has a net moment or is an antiferromagnet in 29 of 41, and gave moments to 30 of 43 that have no magnetic order."}, "notes": ["The moments are spins alone, and a site's is that within a sphere whose radius is about 0.4 of its atom's shortest bond.", "The values with spin–orbit coupling rest on a further run, with no atom moved and the spins started along c. All the others leave it out. A small change in Ce's spin doesn't show that the coupling matters little.", "r²SCAN leaves the 4f electron of trivalent Ce at the Fermi level, which can make an insulator a metal. A partly filled 4f shell has several states in r²SCAN, and a calculation can end in one that is up to 0.1 eV per atom above the lowest.", "r²SCAN can give a metal moments that are too large, or that the real one lacks, and can choose the wrong order.", "The moment on Ce is the spin alone, without the orbital moment, which opposes the spin and is usually larger."], "caution": "Some of these results are doubtful; see the notes after them.", "structure": {"cell": {"a": 4.557, "b": 16.957, "c": 7.397}, "sites": [["Ce", "4c", 0, 0.3794, 0.25], ["Pt", "4c", 0, 0.7243, 0.25], ["In", "4a", 0, 0, 0], ["In", "4c", 0, 0.5674, 0.25], ["In", "8f", 0, 0.1834, 0.0479]], "relaxed_in": "r²SCAN", "starting_structure": "a calculated one from the Open Quantum Materials Database"}, "values": {"magnetic_order": "antiferromagnetic", "kind_of_order_is_decided_in_this_method": true, "net_moment_μB_per_formula_unit": 0.0, "site_moments_μB": {"Ce": [1.06, -1.06]}, "with_spin_orbit": {"sizes_of_spin_moments_μB": {"Ce": 1.04}}, "without_it_on_the_same_k_points": {"sizes_of_spin_moments_μB": {"Ce": 1.06}}, "list_of_orders": [{"order": "the ground state's order (spins opposed in all of the Ce–Ce pairs at 4.56 Å, half at 5.54 Å and half at 6.13 Å)", "energy_meV_per_magnetic_atom": -91}, {"order": "spins opposed in all of the Ce–Ce pairs at 4.56 Å, none at 5.54 Å and half at 6.13 Å", "energy_meV_per_magnetic_atom": -88}, {"order": "spins opposed in none of the Ce–Ce pairs at 4.56 Å, half at 5.54 Å and half at 6.13 Å", "energy_meV_per_magnetic_atom": -86}, {"order": "spins opposed in none of the Ce–Ce pairs at 4.56 Å, all at 5.54 Å and all at 6.13 Å", "energy_meV_per_magnetic_atom": -82}, {"order": "parallel spins", "energy_meV_per_magnetic_atom": 0}]}, "ground_state": {"method": "r²SCAN", "program": "dft", "energy_above_hull_meV_per_atom": 2}, "notes_on_the_results": {"notes": ["By their coarse meshes of k-points, the list's energies can be several meV off.", "Spins are opposed in all of the Ce–Ce pairs at 4.56 Å and in half at 5.51 Å. The spins form (111) layers 1.0 to 2.8 Å apart, two up and two down.", "This is the lowest state found from nine collinear starts. The list's distances and energies, per Ce, are from rougher runs with fewer k-points, on the structure relaxed from parallel spins. With the two compared states relaxed and with the full k-points, this state lies 19.2 meV per Ce below parallel spins. The list leaves out further states, from −3.6 up.", "The list's differences are far larger than the final runs', so its states probably have other fillings of the orbitals, and those differences aren't couplings of the spins."]}}